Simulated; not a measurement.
{"formula": "Ag2Ni2O5", "space_group": "Fmmm", "property": "magnetic ground state among collinear orders", "method": {"name": "r²SCAN+U (U = 2.4 eV on Ni)", "program": "dft", "known_error": "On oxides and halides with a U in our tests, it told rightly whether a magnet has a net moment or is an antiferromagnet in 158 of 184, missed measured ordered moments by 0.3 μB on average, and gave an order to 10 of 11 that really have none. Its competing phases and elements may have used any of our builds. Put on one zero, their energies agreed within 0.13 meV per atom in nine of ten, but about one magnetic run in fifty ended in another state."}, "notes": ["The moments are spins alone, and a site's is that within a sphere whose radius is about 0.4 of its atom's shortest bond.", "A label such as O2 counts that element's sites, in the structure's order."], "caution": "Some of these results are doubtful; see the notes after them.", "values": {"magnetic_order": "antiferromagnetic", "kind_of_order_is_decided_in_this_method": true, "net_moment_μB_per_formula_unit": 0.0, "site_moments_μB": {"Ni": [1.13, -1.13], "O2": [0.15, -0.15]}, "list_of_orders": [{"order": "the ground state's order (spins opposed in none of the Ni–Ni pairs at 2.74 Å, all at 3.45 Å, all of the bridged Ni–Ni pairs at 4.41 Å and none of the Ni–Ni pairs at 5.27 Å)", "energy_meV_per_magnetic_atom": -10.5}, {"order": "parallel spins", "energy_meV_per_magnetic_atom": 0}, {"order": "spins opposed in none of the Ni–Ni pairs at 2.74 Å, all at 3.45 Å, all of the bridged Ni–Ni pairs at 4.41 Å and all of the Ni–Ni pairs at 5.27 Å", "energy_meV_per_magnetic_atom": 2.2}]}, "structure": {"cell": {"a": 5.429, "b": 6.994, "c": 10.455}, "sites": [["Ag", "8i", 0, 0, 0.2268], ["Ni", "8e", 0.25, 0.25, 0], ["O", "4a", 0, 0, 0], ["O", "16m", 0, 0.2077, 0.3755]], "relaxed_in": "r²SCAN+U (U = 2.4 eV on Ni)", "starting_structure": "a calculated one from the Alexandria database"}, "ground_state": {"method": "r²SCAN+U", "program": "dft", "energy_above_hull_meV_per_atom": 229}, "notes_on_the_results": {"notes": ["By their coarse meshes of k-points, the list's energies can be several meV off.", "Spins are parallel out to 2.71 Å, and opposed in all of the Ni–Ni pairs at 3.50 Å and in all at 4.43 Å. The spins form alternating (010) layers, 3.5 Å apart. The pairs that O bridges at over 140° are Ni–O–Ni at 4.43 Å (180°), all opposed.", "This is the lowest state found from 13 collinear starts. The list's distances and energies, per Ni, are from rougher runs with fewer k-points, on the structure relaxed from parallel spins. With the two compared states relaxed and with the full k-points, this state lies 22 meV per Ni below parallel spins. The list leaves out further states, from +14.7 up.", "This order ends lower than in the list, after a relaxation that strains the crystal by up to 1.2%.", "The electrons with a U may settle in several states, and this is the lowest that a search found in this cell.", "The crystal comes out as a metal with its U, which suits insulators: a U favours moments, and an order of charges or orbitals that would open a gap can be missed."]}}